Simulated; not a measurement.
{"series": "Core levels after adsorption of single atoms on amorphous SiO₂ with 4.1 Si–CH₃ per nm²", "what_changes": "the element", "about": "These values are gathered from the members' own records, and the series may have further members that aren't given here. A pair of members is compared in the methods that have both. The methods disagree on it if two put it in opposite orders, each by more than any stated margin, and it's otherwise too close to tell if one is within that margin. Signs are counted likewise. A percentage is null where the mean size is within the margin. Agreement between methods doesn't show that they're right.", "quantities": [{"quantity": "shift from the substrate's own line, of a surface atom that the species has changed, in eV", "methods_and_checks": ["Plane-wave PAW DFT in VASP 6.6.1, as the difference of total energies with and without a core hole, corrected on a surface for the hole's periodic images. Each functional takes the same structure, which r²SCAN+rVV10 in our DFT code relaxed, mostly from a learned potential's proposal. Each element's binding energies are tied to one measured line, so the functionals' agreement on their size shows little, and it's their changes between members that test them. The runs have a frozen core, and on our test molecules r²SCAN's 2p shifts of Al, Si, P and S were on average 6 to 7% larger than all-electron PySCF's, by up to 0.6 eV, and some metals' were off by as large a share or more. A small shift whose initial- and final-state parts nearly cancel can be off by a larger one. A member with unlike atoms of an element gives the sort that its note names. Unless the quantity names an element, that atom can be of another element from one member to the next, as the one that binds comes first. Outside metals each face has its own zero, its vacuum level, so a change of binding energy between faces includes that of their potentials, and spectra wouldn't show it as it stands. Members can differ in their site and coverage, and their own records have the known errors."], "members": [{"member": "N", "note": "2p3/2 of surface Si bonded to 2 O and C, and to N of the species; its sort is unchecked against measurements", "r²SCAN": -1.12, "HSE06": -1.07, "PBEsol": -1.07}, {"member": "O", "note": "2p3/2 of surface Si bonded to 2 O and C, and to O of the species; its sort is unchecked against measurements", "r²SCAN": -0.71, "HSE06": -0.67, "PBEsol": -0.63}, {"member": "F", "note": "2p3/2 of surface Si bonded to 4 O, and to F of the species; its sort is unchecked against measurements", "r²SCAN": 0.17, "HSE06": 0.32, "PBEsol": 0.03}], "agreement": {"margin": 0.1, "all methods": {"on_each_member's_sign": {"agree": 2, "disagree": 0, "too_close_to_tell": 1}, "on_each_pair's_order": {"agree": 3, "disagree": 0}}, "HSE06 against r²SCAN": {"on_each_member's_sign": {"agree": 3, "disagree": 0}, "on_each_pair's_order": {"agree": 3, "disagree": 0}, "mean_difference": 0.08, "mean_absolute_difference_as_percent_of_the_mean_size": 12.0, "mean_absolute_difference_in_changes_between_members_as_percent_of_their_mean_size": 8.5}, "PBEsol against r²SCAN": {"on_each_member's_sign": {"agree": 2, "disagree": 0, "too_close_to_tell": 1}, "on_each_pair's_order": {"agree": 3, "disagree": 0}, "mean_difference": -0.00333, "mean_absolute_difference_as_percent_of_the_mean_size": 13.5, "mean_absolute_difference_in_changes_between_members_as_percent_of_their_mean_size": 17.1}}}]}